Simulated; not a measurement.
{"formula": "KAc2NbO6", "space_group": "C2/m", "property": "refractive index and optical absorption", "method": {"name": "r²SCAN by independent particles, moved to HSE06's gap, without excitons, local fields, phonons or spin–orbit coupling", "program": "dft", "known_error": "In our tests on 54 crystals with direct gaps over 1.2 eV, it missed the refractive index measured below the gap by 3% on average, while Abbe numbers were about a quarter too high, and absorption near the edge was often only half the measured."}, "notes": ["The onsets share the error of HSE06's gap. In our tests on 35 oxides of early transition metals to which it gave over 4 eV, HSE06's gap was always wider than the measured one, mostly an edge of absorption, by 1.0 eV on average.", "Coordinates of k are in the reciprocal axes of the conventional cell.", "The remaining notes are on the crystal's structure and ground state.", "In a wide-gap oxide of Ti, V, Nb, Ta, Mo or W, the gap in r²SCAN is typically 0 to 15% below the measured edge of absorption, by our tests."], "structure": {"cell": {"a": 13.064, "b": 5.929, "c": 9.123, "beta": 106.23}, "sites": [["K", "4i", 0.1147, 0, 0.4866], ["Ac", "4i", 0.1307, 0, 0.9267], ["Ac", "4i", 0.4091, 0, 0.7873], ["Nb", "4i", 0.3405, 0, 0.2981], ["O", "4g", 0, 0.2536, 0], ["O", "4i", 0.3184, 0, 0.488], ["O", "8j", 0.051, 0.2744, 0.7019], ["O", "8j", 0.2396, 0.2259, 0.1722]], "relaxed_in": "r²SCAN", "starting_structure": "a guess, made by putting other elements into another crystal's structure, and relaxing or resizing it with learned potentials"}, "values": {"refractive_index_at_long_wavelengths": 1.93, "electronic_permittivity": 3.74, "refractive_index_at_589_nm": 1.97, "refractive_index_at_589_nm_by_polarisation": {"at 28° from c": 1.95, "along b": 1.97, "at 12° from a": 1.98}, "birefringence_at_long_wavelengths": 0.023, "birefringence_at_589_nm": 0.025, "abbe_number": 38, "onset_of_direct_absorption_at_1_per_μm_eV": 5.41, "onset_above_band_gap_eV": 0.22, "onset_of_direct_absorption_at_10_per_μm_eV": 5.66, "direct_absorption_at_589_nm_per_μm": 0, "efficiency_of_an_ideal_solar_cell_0.5_μm_thick_by_direct_absorption_percent": 0.0}, "ground_state": {"method": "r²SCAN", "program": "dft", "energy_above_hull_meV_per_atom": 0, "magnetic_order": "none"}, "notes_on_the_results": {"notes": ["Every transition is moved up by 1.00 eV, which makes the least direct gap 5.19 eV, as in HSE06. That is also its band gap, to within 0.02 eV.", "The transition across r²SCAN's least direct gap, at the zone-boundary point k = (1, 0, −0.5), is weak: its Kane energy 2|p|²/m is 0.17 eV, as a mean over polarisations. The first transition at that point whose mean Kane energy is 1 eV or more lies 1.96 eV higher.", "Some polarisation reaches 1 per μm at 5.19 eV, and at 5.58 eV all of them do, a spread of 0.39 eV. The first polarisation lies along b and the last at 21° from c, 90° apart. In between, the strongest absorption falls back to 1.7 per μm, at 5.38 eV.", "Up to 12 eV, the mean ε₂, smoothed by 0.1 eV, has peaks of 4.4 at 7.3 eV and 5.0 at 9.5 eV."]}, "run_times": {"this_property": ["HSE06 single point with band energies (20 atoms, 24 k-points, bands at 4 k-points): 36 s on 32 vCPUs (Intel Xeon).", "r²SCAN single point with independent-particle optics, 2 runs (20 atoms, 50 k-points): 61 s (1 k-point for the optics, 96 empty bands) and 19 min (127 empty bands, k·p interpolation between the k-points) on 4 vCPUs (Intel Xeon).", "Together these used 1.7 vCPU-hours."]}}